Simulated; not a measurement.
{"formula": "Mn2Rh9Pd", "space_group": "P4/mmm", "property": "Bader charges", "method": {"name": "r²SCAN, with Bader's analysis of the density", "program": "our DFT code", "known_error": "In our tests on over 100 crystals, our DFT code's and VASP's mean charges of an element differed by 0.01 e in the median, and by about 0.3 e at most, in perchlorates, where our DFT code's match a calculation with all the electrons."}, "notes": ["Sites are numbered by element in the order of the structure's list, and are given only where an element's atoms differ by 0.05 e or more.", "A Bader charge is not an oxidation state: in a salt it's usually smaller, and in an alloy it also counts how the atoms share the space.", "Our own script averages the atoms' charges, and gives any maximum of the density on a bond between two like atoms of a non-metal or metalloid to those atoms.", "Electrons between the atoms, as in an electride, count as an atom's unless the density has a maximum there.", "The remaining notes are on the crystal's structure and ground state.", "r²SCAN can give a metal moments that are too large, or that the real one lacks, and can choose the wrong order."], "values": {"mean_charges_e": {"Mn": 0.92, "Rh": -0.2, "Pd": -0.06}, "charges_of_unlike_sites_e": {"Rh1": -0.01, "Rh2": -0.31, "Rh3": -0.28, "Rh4": -0.15}, "mean_basin_volumes_Å3": {"Mn": 9.8, "Rh": 14.7, "Pd": 13.9}}, "structure": {"cell": {"a": 3.803, "c": 11.462}, "sites": [["Mn", "2g", 0, 0, 0.3336], ["Rh", "1c", 0.5, 0.5, 0], ["Rh", "2e", 0, 0.5, 0.5], ["Rh", "2h", 0.5, 0.5, 0.3347], ["Rh", "4i", 0, 0.5, 0.1692], ["Pd", "1a", 0, 0, 0]], "relaxed_in": "r²SCAN", "starting_structure": "a calculated one from the Alexandria database"}, "ground_state": {"method": "r²SCAN", "program": "our DFT code", "energy_above_hull_meV_per_atom": 66, "magnetic_order": "antiferromagnetic"}, "run_times": {"this_property": ["Our DFT code, r²SCAN single point with Bader charges (24 atoms, 324 k-points, spin-polarised): 37 s on 16 vCPUs (AMD EPYC)."]}}